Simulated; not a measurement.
{"formula": "TlCdCo2Cl8", "space_group": "P-1", "property": "magnetic ground state among collinear orders", "method": {"name": "r²SCAN+U+rVV10 (U = 2.3 eV on Co)", "program": "dft", "known_error": "On oxides and halides with a U in our tests, it told rightly whether a magnet has a net moment or is an antiferromagnet in 158 of 184, missed measured ordered moments by 0.3 μB on average, and gave an order to 10 of 11 that really have none. Its competing phases and elements may have used any of our builds. Put on one zero, their energies agreed within 0.13 meV per atom in nine of ten, but about one magnetic run in fifty ended in another state."}, "notes": ["The moments are spins alone, and a site's is that within a sphere whose radius is about 0.4 of its atom's shortest bond.", "A label such as Cl3 counts that element's sites, in the structure's order.", "The values with spin–orbit coupling rest on a further run, with no atom moved and the spins started along c. All the others leave it out.", "In our tests on five chlorides and bromides, the gap in r²SCAN with a U was up to 1.5 eV too narrow."], "caution": "Some of these results are doubtful; see the notes after them.", "values": {"magnetic_order": "antiferromagnetic", "kind_of_order_is_decided_in_this_method": false, "net_moment_μB_per_formula_unit": 0.0, "site_moments_μB": {"Co": [2.67, -2.67], "Cl3": [0.19, -0.19], "Cl4": [0.08, -0.08], "Cl2": [0.08, -0.08], "Cl1": [0.08, -0.08]}, "with_spin_orbit": {"sizes_of_spin_moments_μB": {"Co": 2.67, "Cl": {"from": 0.08, "to": 0.19}}}, "without_it_on_the_same_k_points": {"sizes_of_spin_moments_μB": {"Co": 2.67, "Cl": {"from": 0.08, "to": 0.19}}}, "list_of_orders": [{"order": "the ground state's order (spins opposed in none of the Co–Co pairs at 5.60 Å, all at 5.65 Å, half at 5.68 Å and all at 5.72 Å)", "energy_meV_per_magnetic_atom": -1.6}, {"order": "spins opposed in all of the Co–Co pairs at 5.60 Å, all at 5.65 Å, none at 5.68 Å and none at 5.72 Å", "energy_meV_per_magnetic_atom": -1.4}, {"order": "spins opposed in none of the Co–Co pairs at 5.60 Å, all at 5.65 Å, none at 5.68 Å and all at 5.72 Å", "energy_meV_per_magnetic_atom": -0.7}, {"order": "spins opposed in all of the Co–Co pairs at 5.60 Å, none at 5.65 Å, half at 5.68 Å and all at 5.72 Å", "energy_meV_per_magnetic_atom": 0.0}, {"order": "parallel spins", "energy_meV_per_magnetic_atom": 0}]}, "structure": {"cell": {"a": 6.212, "b": 6.274, "c": 9.422, "alpha": 71.56, "beta": 72.24, "gamma": 60.49}, "sites": [["Tl", "1a", 0, 0, 0], ["Cd", "1h", 0.5, 0.5, 0.5], ["Co", "2i", 0.2513, 0.2435, 0.2514], ["Cl", "2i", 0.1125, 0.7858, 0.676], ["Cl", "2i", 0.2066, 0.575, 0.3223], ["Cl", "2i", 0.3483, 0.3058, 0.0015], ["Cl", "2i", 0.4278, 0.1136, 0.6676]], "relaxed_in": "r²SCAN+U+rVV10 (U = 2.3 eV on Co)", "starting_structure": "a calculated one from the Alexandria database"}, "ground_state": {"method": "r²SCAN+U+rVV10", "program": "dft", "energy_above_hull_meV_per_atom": 129}, "notes_on_the_results": {"notes": ["By their coarse meshes of k-points, the list's energies can be several meV off.", "The crystal's relaxation began in space group R-3 with 12 atoms in the primitive cell, and didn't keep that symmetry.", "The magnetic order is undecided, since the lowest states are too close to rank with confidence. One of them has a net moment of 7.0 μB per formula unit, and the values are for another. Spins are parallel out to 5.59 Å, and opposed in all of the Co–Co pairs at 5.66 Å and in none at 5.68 Å. The spins form (100) layers 2.7 Å apart, two up and two down.", "This is the lowest state found from 18 collinear starts. The list's distances and energies, per Co, are from rougher runs with fewer k-points, on the structure relaxed from parallel spins. With the two compared states relaxed and with the full k-points, this state lies 1.7 meV per Co below parallel spins. The list leaves out further states, from +0.1 up.", "The electrons with a U may settle in several states, and this is the lowest that a search found in this cell. A run that starts from free atoms' orbitals, with high parallel spins, ends instead in another metallic state. That lies 4 meV per atom above the lowest state that a search of the orbitals finds, with both on a starting guess that a learned potential had relaxed and DFT hadn't."]}}